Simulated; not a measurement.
{"formula": "Cs2CeAg2S4", "space_group": "C2/m", "property": "band gap", "method": {"name": "HSE06, without phonons or spin–orbit coupling, but for the values that name the coupling", "program": "dft", "known_error": "In our three tests on gaps that end in an empty f level, HSE06 without spin–orbit coupling lay 0 to 1.1 eV above the measured optical gap."}, "notes": ["The change that spin–orbit coupling makes to the gap is from HSE06 made self-consistent with it.", "Coordinates of k are in the reciprocal axes of the conventional cell.", "The remaining notes are on the crystal's structure and ground state.", "r²SCAN leaves the 4f electron of trivalent Ce at the Fermi level, which can make an insulator a metal. A partly filled 4f shell has several states in r²SCAN, and a calculation can end in one that is up to 0.1 eV per atom above the lowest."], "caution": "The crystal's structure or ground state is in some doubt; see the notes after the results.", "structure": {"cell": {"a": 15.121, "b": 4.175, "c": 8.112, "beta": 108.63}, "sites": [["Cs", "4i", 0.1372, 0, 0.5651], ["Ag", "4i", 0.3208, 0, 0.0193], ["Ce", "2a", 0, 0, 0], ["S", "4i", 0.1886, 0, 0.1724], ["S", "4i", 0.4871, 0, 0.2202]], "relaxed_in": "r²SCAN+rVV10", "starting_structure": "a calculated one from the Alexandria database"}, "values": {"band_gap_eV": 1.44, "gap_type": "indirect", "valence_top_at": "zone-boundary point k = (0, 0, 0.5)", "conduction_bottom_at": "zone-boundary point k = (0.5, 0.5, 0)", "least_direct_gap_eV": 1.7, "least_direct_gap_at": "Γ", "band_gap_with_spin_orbit_eV": 1.32, "least_direct_gap_with_spin_orbit_eV": 1.56}, "ground_state": {"method": "r²SCAN+rVV10", "program": "dft", "energy_above_hull_meV_per_atom": 0, "band_gap_eV": 0.59, "magnetic_order": "none"}, "notes_on_the_results": {"notes": ["The remaining notes are on the crystal's structure and ground state.", "Its Ce comes out tetravalent, with no moment, which is doubtful in a compound without N, O, F or Cl: in our tests Ce was trivalent in all 30 such compounds that had a gap and a measured structure, though most of their formulas ask for that. So the real crystal, if it exists, may have moments on Ce, and then a narrower gap or none, whatever the method's usual error."]}, "run_times": {"this_property": ["HSE06 single point with band energies, 2 runs (9 atoms): 96 s (30 k-points, bands at 6 k-points) and 6.4 min (80 k-points, bands at 5 k-points) on 16 vCPUs (Intel Xeon).", "r²SCAN+SOC single point with band energies (9 atoms, 60 k-points, with a search for the band edges over many further k-points): 14 s on 16 vCPUs (Intel Xeon).", "HSE06+SOC single point with band energies (9 atoms, 30 k-points, bands at 3 k-points): 11 min on 16 vCPUs (Intel Xeon).", "r²SCAN single point, 2 runs (9 atoms): 13 s (36 k-points) and 20 s (160 k-points) on 4 vCPUs (Intel Xeon).", "r²SCAN single point with band energies (9 atoms, 108 k-points, bands at 179 k-points): 14 s on 16 vCPUs (Intel Xeon).", "r²SCAN single point with band energies (9 atoms, 108 k-points, bands at 33 k-points): 40 s on 4 vCPUs (Intel Xeon).", "Together these used 5.4 vCPU-hours."]}}